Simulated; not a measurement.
{"material": "amorphous SiO₂/largely crystalline HfO₂ with an oxide layer of 75% V and 25% Ti", "family": "dipole layers between amorphous silica and largely crystalline hafnia", "design": {"dopant": "V", "codopant": "Ti", "share": 25}, "added_cations_1e14_per_cm2": {"Ti": 1.81, "V": 5.44}, "method": "Learned potentials made this structure. NEP89 quenched the two films, and PET-MAD relaxed them, and then, with every mass set to 25 u, melted the middle of the stack at 5000 K, held it at 3200 K for 4.5 ps, cooled it to 1400 K in 9 ps and then to 100 K, and relaxed it. r²SCAN at 500 eV (PAW, Γ point, dipole correction) then relaxed it for up to 12 steps, towards 0.12 eV/Å. Atoms tagged 0 stayed where the potentials put them, and those tagged 2 moved as one body. The undoped stacks' and crystalline oxides' values were calculated beforehand in the DFT code, with the same PAW files. A threshold shift is the vacuum step of a blank, which is the same stack with a layer of HfO₂, less this stack's.", "check_against_measurements": "This method missed its check: for six elements, differences between mean shifts were 0.32 V off, where 0.25 was allowed and predicting no change gives 0.44. That supports a large change's direction, and not its size. The other quantities are unchecked. Measured with Ti alone, in other stacks: about +0.25 V for 1 nm of its oxide (Maeng et al., Applied Physics Letters 96, 082905, 2010). No measured shift was compared for V.", "limits": "There is no silicon channel, gate metal or fixed charge, and the layer was put at the interface by hand. The potentials have no explicit long-range electrostatics. PET-MAD's energies favour large dipoles more than r²SCAN's do, so it probably exaggerates differences between layers. The slab's free faces can set its gap. The melt's height is fixed by an assumed volume for each oxide, which the added thickness mostly repeats.", "note": "This is one small glass. Its step scatters from glass to glass by 0.6 to 1.2 V, depending on the layer, so only the mean of many is a prediction. A state's shares are as the DFT code divides it among the atoms, and another division would give other shares.", "zero_of_the_shifts": "The blank only adds HfO₂ to HfO₂, which should shift nothing, yet its vacuum step lies 0.26 ± 0.05 V from that of the stack with no layer, for an unknown cause. So the zero of these shifts is unsure by about that much, and those from the blank were mostly more negative than the measured ones. This layer's mean shift is negative from the blank and positive from the stack with no layer, so the calculation doesn't show which way it moves a threshold.", "threshold_shift_of_all_cells_V": {"mean": -0.222, "standard_error": 0.061, "cells": 125, "mean_from_the_stack_with_no_layer": 0.061}, "r2SCAN": {"vacuum_step_hafnia_less_silica_eV": -0.703, "slab_gap_eV": 1.195, "highest_filled_state_shares": {"O": 0.95, "Si": 0.0, "Hf": 0.05, "Ti": 0.0, "V": 0.0}, "lowest_empty_state_shares": {"O": 0.25, "Si": 0.0, "Hf": 0.01, "Ti": 0.02, "V": 0.72}, "threshold_shift_V": -0.526, "largest_force_left_eV_per_angstrom": 0.075, "dopants": {"Ti": {"effective_coordination_number": 4.88, "oxygen_bond_angstrom": 1.916, "share_of_its_oxygens_on_Si": 0.08, "share_of_its_oxygens_on_Hf": 0.5}, "V": {"effective_coordination_number": 3.81, "oxygen_bond_angstrom": 1.708, "share_of_its_oxygens_on_Si": 0.19, "share_of_its_oxygens_on_Hf": 0.38}}, "Si_O_Si_bridges": 45, "oxygens_on_one_Si": 6, "O_O_bonds": 0}, "structure_from_the_learned_potentials": {"cell_angstrom": [10.5, 10.5, 30.0], "elements": "O Si O O Si Si O O O O O Si O Si O Si O O Si O O O O Si Si O Si O Si O Si O O O Si Si O O Si O O O Si O Si O Si Si Si O O O Si Si O O O Si O O O O O O O Si O O O O O O O O O Hf Hf O O O O O O O O Hf O O O O O O O Hf O O O O O O Hf Hf O O O O Hf O Hf Hf O O O Hf Hf O O O O Hf O O O Hf O Hf O O O Hf Hf Hf O Hf O Hf O Hf Hf Hf Hf O O Hf Ti O V O O O V O O O Ti O O O O O V O O V V O V O O O O", "tags": "100000110010011000101101101111001010101110010001001100001110001000001010212211122222122112221212211112211111122111121221112122222222221111221111111111111111111111111111111", "positions_angstrom": [[8.291, 9.41, 9.715], [5.124, 1.172, 6.33], [5.323, 3.706, 8.668], [8.865, 1.651, 6.033], [7.66, 2.62, 6.552], [10.136, 1.412, 7.003], [6.437, 9.417, 14.47], [4.154, 0.333, 10.386], [8.237, 4.099, 6.299], [4.528, 6.225, 8.674], [10.063, 9.497, 11.743], [8.641, 9.618, 8.16], [7.549, 8.554, 5.308], [4.832, 1.409, 11.356], [3.777, 2.573, 11.68], [0.167, 6.698, 8.694], [8.772, 8.165, 7.458], [3.753, 8.69, 9.135], [3.012, 10.081, 9.542], [9.89, 0.076, 7.881], [9.968, 3.429, 10.687], [5.244, 0.769, 12.799], [0.75, 8.021, 7.898], [9.922, 7.864, 11.605], [0.455, 0.225, 11.213], [2.434, 0.303, 8.194], [7.346, 8.516, 10.686], [8.326, 7.532, 11.518], [2.618, 3.424, 10.953], [3.318, 4.574, 10.102], [5.025, 7.752, 8.718], [9.002, 6.321, 5.489], [6.094, 1.919, 10.446], [10.246, 2.674, 8.031], [0.157, 3.106, 12.149], [6.013, 2.256, 8.865], [10.187, 0.988, 10.031], [3.163, 4.462, 7.27], [0.148, 2.465, 9.577], [1.581, 3.905, 12.115], [6.616, 9.418, 11.794], [3.552, 1.296, 5.95], [1.809, 5.321, 6.968], [0.591, 8.452, 16.79], [9.44, 5.14, 6.518], [1.423, 5.681, 8.521], [2.34, 0.419, 6.584], [8.616, 2.906, 14.306], [8.935, 7.883, 5.849], [7.305, 10.165, 7.435], [9.242, 9.049, 15.0], [1.077, 6.67, 19.528], [4.047, 4.688, 8.662], [1.264, 8.144, 6.349], [5.156, 1.198, 7.968], [0.493, 4.634, 6.248], [6.214, 7.796, 9.813], [5.689, 9.736, 13.043], [9.094, 3.493, 15.774], [9.471, 5.82, 7.995], [0.996, 1.225, 6.178], [10.416, 8.448, 5.445], [0.084, 7.393, 12.998], [2.024, 6.709, 6.102], [6.22, 2.295, 5.84], [6.49, 9.203, 6.387], [7.465, 2.416, 8.156], [5.609, 8.139, 7.242], [10.497, 7.176, 10.236], [2.268, 9.375, 6.061], [1.764, 2.567, 9.841], [5.518, 10.246, 5.652], [4.392, 5.017, 24.642], [1.32, 4.007, 15.643], [6.876, 10.266, 22.874], [8.351, 3.266, 24.261], [9.612, 6.829, 20.533], [5.307, 8.805, 20.973], [9.514, 7.904, 18.735], [1.626, 3.263, 22.875], [4.394, 8.515, 24.638], [6.873, 3.267, 22.879], [9.599, 3.274, 22.674], [4.394, 1.516, 24.639], [7.802, 7.795, 16.454], [5.761, 5.017, 23.169], [4.352, 10.268, 22.682], [8.378, 5.229, 20.284], [5.37, 3.198, 18.88], [1.626, 6.763, 22.878], [1.952, 1.511, 24.689], [9.646, 1.518, 24.627], [2.612, 5.2, 17.713], [0.513, 5.013, 23.16], [0.213, 8.602, 21.003], [7.206, 8.517, 24.69], [1.951, 5.01, 24.69], [0.239, 1.362, 20.997], [2.283, 7.367, 14.636], [5.517, 1.481, 20.939], [1.429, 1.328, 19.28], [0.516, 8.512, 23.158], [4.348, 6.768, 22.683], [5.688, 4.78, 20.971], [7.966, 3.17, 18.998], [2.409, 2.596, 17.828], [6.754, 1.568, 19.052], [2.981, 1.72, 20.455], [6.539, 8.612, 19.469], [0.516, 1.512, 23.158], [7.207, 1.515, 24.689], [8.068, 8.447, 20.796], [10.008, 0.527, 16.367], [9.27, 10.162, 20.571], [4.336, 3.327, 20.6], [1.952, 8.514, 24.689], [5.728, 8.98, 17.172], [6.875, 6.766, 22.879], [1.629, 10.263, 22.872], [9.254, 9.22, 17.258], [6.603, 1.64, 17.049], [7.82, 10.127, 18.71], [9.645, 5.018, 24.635], [9.338, 3.227, 20.524], [9.646, 8.514, 24.63], [8.352, 6.764, 24.262], [4.346, 3.271, 22.684], [9.599, 6.767, 22.673], [7.204, 5.016, 24.692], [3.097, 3.262, 24.268], [8.353, 10.264, 24.259], [5.764, 1.515, 23.167], [9.602, 10.266, 22.673], [3.099, 10.262, 24.265], [2.297, 9.812, 19.992], [6.157, 3.289, 16.129], [3.218, 8.222, 18.06], [6.715, 4.893, 19.137], [3.098, 6.762, 24.268], [5.764, 8.516, 23.167], [4.029, 10.426, 20.703], [6.39, 6.827, 18.898], [0.21, 4.944, 21.01], [1.197, 8.514, 18.851], [0.396, 7.882, 14.757], [4.338, 8.762, 13.07], [2.714, 3.839, 16.764], [10.158, 6.261, 15.308], [5.073, 7.126, 15.225], [8.217, 1.391, 20.634], [6.354, 8.251, 15.827], [7.048, 3.205, 14.316], [8.933, 1.326, 14.044], [0.967, 9.894, 14.302], [1.365, 4.842, 19.374], [1.795, 10.014, 10.625], [4.933, 10.382, 18.85], [6.724, 4.816, 17.094], [0.386, 3.124, 19.228], [3.748, 9.467, 15.645], [3.805, 9.667, 17.52], [9.624, 3.647, 13.252], [2.499, 0.162, 17.628], [3.757, 8.138, 14.61], [10.004, 0.091, 14.762], [2.803, 4.524, 20.277], [10.302, 4.745, 16.117], [4.183, 3.596, 15.901], [10.344, 5.076, 17.699], [10.481, 10.3, 18.835], [0.573, 1.488, 12.298]]}, "structure_after_r2SCAN": {"cell_angstrom": [10.5, 10.5, 30.0], "elements": "O Si O O Si Si O O O O O Si O Si O Si O O Si O O O O Si Si O Si O Si O Si O O O Si Si O O Si O O O Si O Si O Si Si Si O O O Si Si O O O Si O O O O O O O Si O O O O O O O O O Hf Hf O O O O O O O O Hf O O O O O O O Hf O O O O O O Hf Hf O O O O Hf O Hf Hf O O O Hf Hf O O O O Hf O O O Hf O Hf O O O Hf Hf Hf O Hf O Hf O Hf Hf Hf Hf O O Hf Ti O V O O O V O O O Ti O O O O O V O O V V O V O O O O", "tags": "100000110010011000101101101111001010101110010001001100001110001000001010212211122222122112221212211112211111122111121221112122222222221111221111111111111111111111111111111", "positions_angstrom": [[8.314, 9.407, 9.715], [5.124, 1.172, 6.33], [5.323, 3.706, 8.668], [8.865, 1.651, 6.033], [7.66, 2.62, 6.552], [10.136, 1.412, 7.003], [6.387, 9.273, 14.432], [4.12, 0.346, 10.386], [8.237, 4.099, 6.299], [4.528, 6.225, 8.674], [10.099, 9.42, 11.786], [8.641, 9.618, 8.16], [7.549, 8.554, 5.308], [4.834, 1.39, 11.362], [3.806, 2.581, 11.675], [0.167, 6.698, 8.694], [8.772, 8.165, 7.458], [3.753, 8.69, 9.135], [3.006, 10.067, 9.535], [9.89, 0.076, 7.881], [9.991, 3.358, 10.712], [5.214, 0.717, 12.8], [0.75, 8.021, 7.898], [9.907, 7.793, 11.609], [0.474, 0.147, 11.211], [2.434, 0.303, 8.194], [7.356, 8.518, 10.675], [8.305, 7.502, 11.495], [2.626, 3.408, 10.952], [3.308, 4.572, 10.098], [5.025, 7.752, 8.718], [9.002, 6.321, 5.489], [6.095, 1.89, 10.442], [10.246, 2.674, 8.031], [0.199, 3.0, 12.159], [6.013, 2.256, 8.865], [10.213, 0.936, 10.034], [3.163, 4.462, 7.27], [0.165, 2.42, 9.579], [1.588, 3.856, 12.127], [6.653, 9.446, 11.776], [3.552, 1.296, 5.95], [1.809, 5.321, 6.968], [0.585, 7.949, 16.683], [9.44, 5.14, 6.518], [1.423, 5.681, 8.521], [2.34, 0.419, 6.584], [8.659, 2.522, 14.268], [8.935, 7.883, 5.849], [7.305, 10.165, 7.435], [9.283, 8.649, 14.927], [1.019, 6.069, 19.488], [4.047, 4.688, 8.662], [1.264, 8.144, 6.349], [5.156, 1.198, 7.968], [0.493, 4.634, 6.248], [6.212, 7.814, 9.807], [5.673, 9.676, 13.01], [9.112, 3.064, 15.754], [9.471, 5.82, 7.995], [0.996, 1.225, 6.178], [10.416, 8.448, 5.445], [0.053, 7.189, 12.94], [2.024, 6.709, 6.102], [6.22, 2.295, 5.84], [6.49, 9.203, 6.387], [7.465, 2.416, 8.156], [5.609, 8.139, 7.242], [10.483, 7.158, 10.221], [2.268, 9.375, 6.061], [1.782, 2.547, 9.831], [5.518, 10.246, 5.652], [4.233, 4.396, 24.544], [1.327, 3.553, 15.5], [6.717, 9.645, 22.776], [8.192, 2.645, 24.163], [9.495, 6.234, 20.421], [5.206, 8.192, 20.854], [9.472, 7.298, 18.574], [1.467, 2.642, 22.777], [4.235, 7.894, 24.54], [6.714, 2.646, 22.781], [9.44, 2.654, 22.576], [4.235, 0.895, 24.541], [7.748, 7.358, 16.213], [5.602, 4.396, 23.071], [4.193, 9.647, 22.584], [8.265, 4.64, 20.164], [5.253, 2.56, 18.779], [1.468, 6.142, 22.78], [1.793, 0.89, 24.591], [9.487, 0.897, 24.529], [2.653, 4.589, 17.65], [0.354, 4.392, 23.062], [0.092, 7.995, 20.899], [7.047, 7.896, 24.592], [1.792, 4.39, 24.592], [0.113, 0.755, 20.888], [2.321, 7.035, 14.384], [5.392, 0.865, 20.856], [1.308, 0.747, 19.168], [0.357, 7.891, 23.06], [4.189, 6.147, 22.585], [5.554, 4.162, 20.862], [7.849, 2.572, 18.917], [2.234, 2.016, 17.695], [6.65, 0.964, 18.939], [2.874, 1.094, 20.309], [6.434, 7.998, 19.344], [0.358, 0.891, 23.06], [7.048, 0.894, 24.591], [7.98, 7.819, 20.646], [9.976, 0.083, 16.408], [9.162, 9.562, 20.486], [4.227, 2.695, 20.505], [1.793, 7.893, 24.591], [5.651, 8.375, 17.08], [6.716, 6.145, 22.781], [1.47, 9.642, 22.774], [9.206, 8.715, 17.193], [6.577, 1.041, 16.936], [7.748, 9.508, 18.584], [9.486, 4.397, 24.537], [9.212, 2.63, 20.427], [9.488, 7.893, 24.532], [8.193, 6.143, 24.164], [4.188, 2.65, 22.586], [9.44, 6.146, 22.575], [7.046, 4.395, 24.594], [2.938, 2.641, 24.17], [8.194, 9.643, 24.161], [5.605, 0.894, 23.069], [9.443, 9.646, 22.575], [2.94, 9.641, 24.167], [2.216, 9.178, 19.898], [6.101, 2.685, 16.011], [3.141, 7.654, 17.92], [6.591, 4.288, 19.041], [2.939, 6.141, 24.17], [5.606, 7.895, 23.069], [3.933, 9.807, 20.606], [6.296, 6.224, 18.773], [0.081, 4.329, 20.902], [1.135, 7.894, 18.778], [0.433, 7.485, 14.738], [4.329, 8.693, 12.909], [2.673, 3.258, 16.67], [10.213, 5.826, 15.18], [5.113, 6.835, 14.849], [8.088, 0.77, 20.524], [6.319, 7.918, 15.634], [7.08, 2.723, 14.239], [9.074, 0.973, 13.987], [1.038, 9.588, 14.356], [1.255, 4.242, 19.29], [1.789, 9.924, 10.597], [4.865, 9.805, 18.742], [6.64, 4.184, 17.009], [0.249, 2.532, 19.126], [3.742, 9.06, 15.539], [3.729, 9.119, 17.43], [9.624, 3.399, 13.279], [2.416, -0.403, 17.536], [3.761, 7.867, 14.359], [10.044, -0.294, 14.781], [2.677, 3.867, 20.187], [10.34, 4.308, 16.002], [4.122, 2.94, 15.803], [10.397, 4.591, 17.595], [10.401, 9.681, 18.763], [0.67, 1.401, 12.274]]}, "run_times": ["melt and quench of 2 cells with the learned potential PET-MAD, 64 runs (171 atoms): 2,806 to 5,474 s each on 4 vCPUs (AMD EPYC, Intel Xeon).", "r²SCAN relaxation, 127 runs (171 atoms): 115 to 875 s each on 16 vCPUs (AMD EPYC, Intel Xeon).", "HSE06 single point, 4 runs (171 atoms): 516 to 1,240 s each on 16 vCPUs (AMD EPYC, Intel Xeon)."]}